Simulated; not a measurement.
{"formula": "TlGeRuO6", "space_group": "P312", "property": "Mössbauer parameters", "of": {"nucleus": "99Ru"}, "method": {"name": "r²SCAN", "program": "dft", "known_error": "In our tests its isomer shifts missed 11 measured ones by 0.06 mm/s on average, of a range of 1.9."}, "notes": ["The parameters are for atoms at rest. Velocities are for the γ ray of 89.4 keV. The coupling is eQVzz, for the excited level's tabulated quadrupole moment Q of +231 mb (Stone, IAEA, INDC(NDS)-0833, 2021).", "The hyperfine field rests on the calculated magnetic order, leaves out its orbital and dipolar parts, which can be as large, and isn't given as a value. In our tests on two oxides, with parallel spins, it was 0.9 and 2.9 times the measured one.", "The isomer shift is against Ru metal, from the density at the nucleus by a straight line that is fitted to the measured shifts of 11 sites. Four of those are complex ions, which we calculated in salts of our own choice. We haven't compared this nucleus's calculated couplings with measured ones.", "Spin–orbit coupling is left out, which can move the gradients at and beside Tl. In our tests it moved some heavy elements' by next to nothing, and Bi's in Bi₂Se₃ by over half.", "The gradients are those of the magnetic state, whose order, uneven filling of the orbitals or slight distortion can give a site a gradient or an asymmetry that the structure's symmetry forbids.", "The gradient at Ru depends on how its open d shell is filled, which spin–orbit coupling, left out here, can change. In our tests on four salts of Fe with nearly degenerate d orbitals, the splittings were mostly 1.6 to 3 times too large.", "The remaining notes are on the crystal's structure and ground state.", "The magnetic orders were compared without spin–orbit coupling, which is strong on Ru, and can change which is lowest.", "r²SCAN can choose the wrong magnetic order, or give one to a crystal that really has none."], "caution": "The crystal's structure or ground state is in some doubt; see the notes after the results.", "structure": {"cell": {"a": 5.07, "c": 4.707}, "sites": [["Tl", "1a", 0, 0, 0], ["Ge", "1d", "1/3", "2/3", 0.5], ["Ru", "1f", "2/3", "1/3", 0.5], ["O", "6l", 0.0073, 0.3713, 0.2794]], "relaxed_in": "r²SCAN", "starting_structure": "a calculated one from the Alexandria database"}, "values": {"sites": {"Ru": {"isomer_shift_mm_per_s": 0.08, "quadrupole_coupling_mm_per_s": 0.18, "Vzz_1e21_V_per_m2": 2.39, "asymmetry": 0.19, "Vzz_axis": "along c", "contact_hyperfine_field_T": null}}}, "ground_state": {"method": "r²SCAN", "program": "dft", "energy_above_hull_meV_per_atom": 7, "magnetic_order": "antiferromagnetic"}, "notes_on_the_results": {"notes": ["At Ru the calculation gives a contact hyperfine field of size 44.3 T.", "By Löwdin's projections, Ru's d orbitals hold 5.94 electrons, and dxy + dx²−y² − (dxz + dyz)/2 − dz² is −0.02, with z along the axis of Vzz. These counts move charge from anions to cations, so they compare only between sites with like neighbours, and to about 0.03 electron. A positive imbalance makes Vzz more positive, but uneven p orbitals, which aren't counted, often outweigh it.", "The remaining notes are on the crystal's structure and ground state.", "A non-collinear magnetic order, of which none was calculated, is likely to be lower.", "Without a U, the gap in r²SCAN of a compound with moments on an open d shell can be several times too narrow."]}, "run_times": {"this_property": ["r²SCAN single point with electric field gradients (18 atoms, 180 k-points, spin-polarised): 26 s on 16 vCPUs (Intel Xeon).", "r²SCAN single point (18 atoms, 180 k-points, spin-polarised): 31 s on 16 vCPUs (Intel Xeon).", "Together these used 15 vCPU-minutes."]}}